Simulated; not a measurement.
{"formula": "C11H9N3O4", "space_group": "P2_1/m", "property": "orbital make-up of the electronic states", "method": {"name": "r²SCAN+rVV10, with Löwdin's projections of the states", "program": "our DFT code", "known_error": "In our tests on 61 crystals, our DFT code and VASP agreed within 0.05 eV on a centre and 1 point on a share nine times in ten, but another choice of orbitals often changes a share by 10 to 60% of itself, and typically moves a centre by 0.1 eV, or by 0.3 for an early metal's d and 0.7 for a metal's p."}, "notes": ["Our DFT code projects the states on free atoms' orbitals, made orthogonal by Löwdin's method, and our own script averages over energy, so counts and shares are approximate.", "A shell's centre is the mean energy of the middle 80% of its filled states, over all its element's atoms, and its marks are the means around their 10% and 90% points. Its count includes its share of the bonds, so a formally empty shell has one too.", "Energies are from the valence-band top, and states are counted down to −12 eV. A shell may have gaps between its marks, so its centre is a mean and needn't be a level. Weight in a distant band can pull a mark far out, and the centre too.", "The shares of the highest filled and the lowest empty state are means over any states that are degenerate with them. Those within 0.3 eV can differ, since a flatter band nearby can outweigh that state.", "The rest of the states lies in shells that aren't named, such as most elements' outer s, or in no orbital, as between the atoms.", "The remaining notes are on the crystal's structure and ground state.", "The gap in r²SCAN+rVV10 is typically 20 to 30% too narrow, by our tests."], "caution": "Some of these results are doubtful; see the notes after them.", "values": {"filled_shells": {"C 2p": {"electrons_per_atom": 2.5, "centre_eV": -5.17, "lower_mark_eV": -9.7, "upper_mark_eV": -1.3}, "H 1s": {"electrons_per_atom": 0.6, "centre_eV": -6.32, "lower_mark_eV": -10.6, "upper_mark_eV": -3.3}, "O 2p": {"electrons_per_atom": 4.7, "centre_eV": -3.11, "lower_mark_eV": -7.3, "upper_mark_eV": -0.6}, "N 2p": {"electrons_per_atom": 3.5, "centre_eV": -4.64, "lower_mark_eV": -10.2, "upper_mark_eV": -0.9}}, "shares_within_0.3_eV_of_the_valence_band_top_percent": {"N 2p": 43, "C 2p": 22, "O 2p": 19, "H 1s": 3, "the rest": 13}, "shares_within_0.3_eV_of_the_conduction_band_bottom_percent": {"C 2p": 46, "N 2p": 33, "O 2p": 17, "the rest": 4}, "shares_of_the_highest_filled_state_percent": {"N 2p": 40, "O 2p": 23, "C 2p": 22, "H 1s": 2, "the rest": 13}, "shares_of_the_lowest_empty_state_percent": {"C 2p": 44, "N 2p": 30, "O 2p": 21, "the rest": 5}}, "structure": {"cell": {"a": 9.16, "b": 6.498, "c": 9.49, "beta": 117.5}, "sites": [["C", "2e", 0.0355, 0.25, 0.1592], ["C", "2e", 0.0838, 0.25, 0.028], ["C", "2e", 0.1101, 0.25, 0.4222], ["C", "2e", 0.4225, 0.25, 0.8333], ["C", "2e", 0.8704, 0.25, 0.1258], ["C", "2e", 0.8995, 0.25, 0.5233], ["C", "2e", 0.9447, 0.25, 0.3889], ["C", "4f", 0.4412, 0.5691, 0.2917], ["C", "4f", 0.4689, 0.0651, 0.7916], ["H", "2e", 0.2054, 0.25, 0.5442], ["H", "2e", 0.3488, 0.25, 0.8958], ["H", "2e", 0.6713, 0.25, 0.6063], ["H", "2e", 0.7742, 0.25, 0.004], ["H", "2e", 0.9879, 0.25, 0.7926], ["H", "4f", 0.3965, 0.067, 0.3251], ["H", "4f", 0.4315, 0.5809, 0.8189], ["O", "2e", 0.0206, 0.25, 0.6612], ["O", "2e", 0.2273, 0.25, 0.054], ["O", "2e", 0.7501, 0.25, 0.4886], ["O", "2e", 0.9555, 0.25, 0.8871], ["N", "2e", 0.1562, 0.25, 0.3084], ["N", "2e", 0.6, 0.25, 0.6686], ["N", "2e", 0.8247, 0.25, 0.2397]], "relaxed_in": "r²SCAN+rVV10", "starting_structure": "a measured one from the Crystallography Open Database"}, "ground_state": {"method": "r²SCAN+rVV10", "program": "our DFT code", "energy_above_hull_meV_per_atom": 232, "magnetic_order": "none"}, "notes_on_the_results": {"notes": ["What a shell has below the lowest energy that is counted, as in the 2s bands of N, O and F, is left out, so its count can be short. That limit may run through a band here, so the marks and centres of H 1s and N 2p may depend on it.", "The remaining notes are on the crystal's structure and ground state.", "Its volume ends 6% smaller than in the measured structure from which it began. The calculation leaves out thermal and zero-point expansion."]}, "run_times": {"this_property": ["Our DFT code, r²SCAN+rVV10 single point with density of states (54 atoms, 36 k-points, 441-point k-mesh for the density of states): 68 s on 16 vCPUs (AMD EPYC)."]}}